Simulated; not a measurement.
{"formula": "CsBeNpTe3", "space_group": "P2_1/m", "property": "magnetic ordering temperature, exchange couplings and magnons", "method": {"name": "r²SCAN linear response, with a classical Monte Carlo", "program": "The DFT code and UppASD 6.0.2", "known_error": "Our tests had too few crystals with such spins to give its error."}, "notes": ["These values belong to the calculated collinear order, which may well not be the real one, and another order would have others.", "The spins are turned slightly, with all the electrons free to relax, and the energy is mapped on E = −Σ J e·e over pairs of unit vectors, so a positive J favours parallel spins.", "The response is on a k-mesh of 42 points, with 252 empty bands and a smearing of 0.05 eV.", "The Curie–Weiss temperature is much rougher than an ordering temperature, and can have the wrong sign where couplings compete.", "With the same couplings, quantum spins S would have mean-field and Curie–Weiss temperatures (S + 1)/S times as large as these classical ones.", "The remaining notes are on the crystal's structure and ground state.", "A partly filled 5f shell has several states in r²SCAN, and a calculation can end in one that is up to 0.1 eV per atom above the lowest, with another gap and another ranking of the magnetic orders.", "The ground state's moments on neptunium are the spins alone, without the orbital moments that spin–orbit coupling brings. The real moments on neptunium, and their order, may be quite different, or they may vanish.", "The ground state's band edges weren't searched for again with spin–orbit coupling, so its gap with that may be too wide. The ground state's two gaps alone don't show whether spin–orbit coupling has inverted the bands.", "With moments on an open 5f shell, the gap in r²SCAN+rVV10 was typically one to two thirds of HSE06's in our tests, both without spin–orbit coupling, which may narrow them.", "With spin–orbit coupling a gap in r²SCAN+rVV10 is usually too narrow, unless the bands are inverted, so it needn't be nearer the real one than the gap without.", "r²SCAN+rVV10 can choose the wrong magnetic order, or give one to a crystal that really has none."], "caution": "Some of these results are doubtful; see the notes after them.", "structure": {"cell": {"a": 10.492, "b": 4.366, "c": 10.418, "beta": 110.93}, "sites": [["Cs", "2e", 0.2152, 0.25, 0.2499], ["Be", "2e", 0.0788, 0.25, 0.6138], ["Np", "2e", 0.6746, 0.25, 0.1414], ["Te", "2e", 0.1094, 0.25, 0.8556], ["Te", "2e", 0.5239, 0.25, 0.8226], ["Te", "2e", 0.8327, 0.25, 0.4655]], "relaxed_in": "r²SCAN+rVV10", "starting_structure": "a calculated one from the Alexandria database"}, "values": {"neel_temperature_K": null}, "ground_state": {"method": "r²SCAN+rVV10", "program": "dft", "energy_above_hull_meV_per_atom": 26, "magnetic_order": "antiferromagnetic", "kind_of_order_is_decided_in_this_method": false}, "notes_on_the_results": {"notes": ["Because of the f moments of Np, none of the figures below is given as a value.", "In this calculation it is an insulator, with a gap of 0.43 eV. That is judged on a k-mesh, between whose points so narrow a gap may close. Its spins are Np 3.99 μB, with what they induce around them. Spin–orbit coupling is left out, and the functional describes the f moments of Np badly, so what follows may be far from the truth.", "The chief couplings in meV, each with the first atom's number of such neighbours and how their spins lie: Np–Np +4.08 (2 at 4.37 Å, opposed), +2.72 (2 at 4.37 Å, parallel), +0.04 (2 at 7.57 Å, opposed), +0.23 (2 at 8.41 Å, parallel).", "All of one atom's couplings add up to: Np −2.35 meV. In such a sum each counts as positive where it favours this order. The model fades them out between 7 and 14 Å, and each sum is of the faded ones, though the chief couplings are given whole. In the model, parallel spins lie 8.2 meV per spin below this order, with the structure held.", "Cooled in UppASD, the model ends in another collinear order, 8.3 meV per spin below this order. In that state the Np–Np pairs at 4.37 Å that are opposed in this order have a mean cosine of +1.00, and the Np–Np pairs at 7.57 Å that are opposed in this order have a mean cosine of +1.00.", "In a classical Monte Carlo (UppASD) the cooled state orders at 10 K, against 55 K in mean field. That state isn't the collinear order that was calculated. Couplings from small turns may not hold so far from the calculated order, so they suggest only that turning some spins would lower it. In one direction its order has next to no stiffness, since its layers or chains are hardly coupled or since couplings cancel, and a lone layer or chain of such spins never quite orders. So the Monte Carlo's figure is only an estimate: the temperature at which the order spreads across the finite sample that was simulated, or across one of its layers. Whether and where the real crystal orders would depend on its anisotropy and on quantum fluctuations, which are left out. The Curie–Weiss temperature is +55 K for these classical spins.", "In our tests this response put near neighbours' couplings up to about 4 meV too far in favour of the order that it started from. With couplings as weak as these, that can decide whether the order is stable, and raise its temperature and its magnons' energies and speeds.", "The remaining notes are on the crystal's structure and ground state.", "In rougher runs, whose k-points may differ, another magnetic order lies only 1.4 meV per Np above the one that is given, and has a gap in r²SCAN+rVV10 that is about 0.4 eV wider.", "Its orders lie further apart than couplings of spins could put them, mostly by their fillings of the 5f orbitals, so the order is in doubt."]}, "run_times": {"this_property": ["r²SCAN single point (24 atoms, 16 k-points, spin-polarised, light settings): 89 s on 16 vCPUs (Intel Xeon).", "r²SCAN single point with exchange couplings (24 atoms, 42 k-points, spin-polarised): 15 min on 32 vCPUs (Intel Xeon).", "UppASD, classical Heisenberg Monte Carlo temperature scan with the model's ground state (4 spins and 116 couplings per cell, supercells of some thousands of spins): 50 s on 16 vCPUs (AMD EPYC).", "Together these used 8.6 vCPU-hours."]}}